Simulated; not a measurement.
{"formula": "Mg2MnWO6", "space_group": "R3", "property": "magnetic ordering temperature, exchange couplings and magnons", "method": {"name": "r²SCAN+U (U = 1.7 eV on Mn and 3 eV on W) fit to collinear orders' energies, with a classical Monte Carlo", "program": "The DFT code and UppASD 6.0.2", "known_error": "On oxides and fluorides with a U it was mostly too low, and came within a quarter of the measured ordering temperature for 7 of 9 in our first test but only 1 of 11 in a second, where it gave 0.1 to 2 times the measured one, and it was far too high for a ferromagnetic iodide."}, "notes": ["The couplings are from the energies of collinear orders, with the relaxed crystal held. 18 runs were made, in cells of up to 40 atoms. The k-meshes have 24 to 49 points.", "The magnons are from linear spin-wave theory without anisotropy.", "The Curie–Weiss temperature is much rougher than an ordering temperature, and can have the wrong sign where couplings compete.", "A coupling's neighbours are the number of such pairs that an atom of its first site has, on average.", "With the same couplings, quantum spins S would have mean-field and Curie–Weiss temperatures (S + 1)/S times as large as these classical ones.", "With a U the couplings and magnons may still be too strong. Classical spins order too low, which can hide that in the temperature.", "The values leave out spin–orbit coupling.", "The remaining notes are on the crystal's structure and ground state.", "In our tests on oxides of divalent Mn or Ni, the gap in r²SCAN with a U was mostly too narrow, by up to 1.8 eV.", "With spin–orbit coupling a gap in r²SCAN+U is usually too narrow, so it needn't be nearer the real one than the gap without.", "r²SCAN+U can choose the wrong magnetic order, or give one to a crystal that really has none."], "caution": "Some of these results are doubtful; see the notes after them.", "structure": {"cell": {"a": 5.182, "c": 14.025}, "sites": [["Mg", "3a", 0, 0, 0], ["Mg", "3a", 0, 0, 0.4999], ["Mn", "3a", 0, 0, 0.2167], ["W", "3a", 0, 0, 0.7035], ["O", "9b", 0.0035, 0.6424, 0.4338], ["O", "9b", 0.0077, 0.291, 0.6093]], "relaxed_in": "r²SCAN+U (U = 1.7 eV on Mn and 3 eV on W)", "starting_structure": "a calculated one from the Materials Project"}, "values": {"neel_temperature_K": 4.8, "mean_field_temperature_K": 6.8, "curie_weiss_temperature_K": -13, "model_keeps_the_order": true, "magnon_bandwidth_meV": 1.0, "fastest_magnon_speed_km_per_s": 0.74, "slowest_magnon_speed_km_per_s": 0.25, "mean_spins_with_what_they_induce_μB": {"Mn": 5.0}, "chief_couplings": [{"pair": "Mn–Mn", "distance_Å": 5.18, "neighbours": 6, "spins": "parallel", "J_meV": -0.13}, {"pair": "Mn–Mn", "distance_Å": 5.55, "neighbours": 6, "spins": "opposed", "J_meV": -0.34}, {"pair": "Mn–Mn", "distance_Å": 7.59, "neighbours": 6, "spins": "opposed", "J_meV": -0.1}, {"pair": "Mn–Mn", "distance_Å": 8.98, "neighbours": 6, "spins": "parallel", "J_meV": -0.01}]}, "ground_state": {"method": "r²SCAN+U", "program": "dft", "energy_above_hull_meV_per_atom": 17, "magnetic_order": "antiferromagnetic"}, "notes_on_the_results": {"notes": ["They are fitted to E = −Σ J e·e over pairs of unit vectors, so a positive J favours parallel spins. There are 6 couplings, out to 9.2 Å, which take in those of longer bonds. Of the couplings, 2 are too small to tell from none, and taken as none. The fit misses the energies by 0.01 meV per spin, where those energies span 2.6 meV per spin.", "All of one atom's couplings add up to: Mn +1.77 meV. In such a sum each counts as positive where it favours this order. In the model, parallel spins lie 2.6 meV per spin above this order, with the structure held.", "In the model this order is stable against every small turn, so no spiral, canting or other order lies lower.", "Couplings that oppose this order cancel 32% of those that favour it. The Monte Carlo's figure is sensitive to errors in that share."]}, "run_times": {"this_property": ["r²SCAN+U single point, 2 runs (20 atoms, 49 k-points, spin-polarised): 18 to 19 s each on 4 vCPUs (AMD EPYC).", "r²SCAN+U single point, 16 runs (spin-polarised): from 13 s (20 atoms, 48 k-points) to 35 s (40 atoms, 24 k-points) on 16 vCPUs (AMD EPYC), summing to 7.1 min.", "UppASD, classical Heisenberg Monte Carlo temperature scan with the model's ground state and spin waves (2 spins and 24 couplings per cell, supercells of some thousands of spins): 19 s on 16 vCPUs (AMD EPYC).", "Together these used 2.0 vCPU-hours."]}}